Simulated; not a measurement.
{"formula": "Bi4CrS7", "space_group": "C2/m", "property": "relaxed structure and formation energy", "method": {"name": "r²SCAN", "program": "dft", "known_error": "On magnetic metals in our tests, it missed measured formation enthalpies by 0.08 eV per atom and volumes by 2% on average. Its competing phases and elements may have used any of our builds. Put on one zero, their energies agreed within 0.13 meV per atom in nine of ten, but about one magnetic run in fifty ended in another state."}, "notes": ["A learned potential took the relaxation's first steps, and DFT finished it. No distortion of lower symmetry was looked for, except any that an order of spins or orbitals brings, so the crystal may be unstable against one.", "The values with spin–orbit coupling rest on a further run, with no atom moved and the spins started along c. All the others leave it out. In our tests on four compounds of Pb, formation energies lay 0.12 eV per atom below measured enthalpies on average without the coupling, and 0.03 below with it.", "The hull is built from a list of measured and predicted phases of these elements, in the same method. Most of those were relaxed by a learned potential and then loosely by DFT, which in a few left the potential's cell as it was.", "In our tests the cohesive energies of 22 transition metals missed by 0.4 eV per atom on average, and a compound carries its elements' errors in proportion.", "Without spin–orbit coupling, which lowers free atoms of Tl, Pb, Bi and Po, the cohesive energy is too high.", "A label such as Bi1 counts that element's sites, in the structure's order.", "Our list of phases has no other structure of this formula, so none was compared.", "r²SCAN can give a metal moments that are too large, or that the real one lacks, and can choose the wrong order."], "caution": "Some of these results are doubtful; see the notes after them.", "values": {"formation_energy_eV_per_atom": -0.492, "energy_above_hull_meV_per_atom": 55, "cohesive_energy_eV_per_atom": 3.27, "band_gap_eV": 0.0, "states_at_fermi_level_per_eV_per_atom": 0.03, "unenhanced_sommerfeld_coefficient_mJ_per_K2_per_mol_of_atoms": 0.07, "density_g_per_cm3": 6.27, "volume_Å3_per_atom": 24.54, "magnetic_order": "ferromagnetic", "kind_of_order_is_decided_in_this_method": false, "net_moment_μB_per_formula_unit": 4.0, "formation_energy_with_spin_orbit_eV_per_atom": -0.39, "band_gap_with_spin_orbit_eV": 0.0, "states_at_fermi_level_with_spin_orbit_per_eV_per_atom": 0.1, "dimensions_of_bonding": 3, "is_polar": false, "nearest_neighbours_Å": {"Cr–S": 2.41, "Bi–S": 2.62}, "neighbours": {"Bi1": "6 S at 2.72 to 2.97 Å [BiS₆ octahedron]", "Bi2": "7 S (5 at 2.62 to 3.02 and 2 at 3.42 Å)", "Cr": "6 S (2 at 2.41 and 4 at 2.69 Å) [CrS₆ octahedron, uneven bonds, angles 84 to 96°]", "S1": "4 Bi at 2.80 Å", "S2": "1 Cr at 2.41 Å and 3 Bi (2 at 2.73 and 1 at 2.97 Å)", "S3": "5 Bi (1 at 2.72, 2 at 2.78 and 2 at 3.42 Å)", "S4": "3 Bi (1 at 2.62 and 2 at 3.02 Å) and 2 Cr at 2.69 Å"}, "shortest_distances_of_other_pairs_Å": {"Bi–Cr": 3.9, "Bi–Bi": 3.92, "Cr–Cr": 3.98}, "lowest_mixture_of_other_formulas": [{"formula": "Bi2S3", "space_group": "Pnma", "share_of_atoms": 0.625, "formation_energy_eV_per_atom": -0.427, "structure_is_from": "the Materials Project"}, {"formula": "BiCrS3", "space_group": "Pnma", "share_of_atoms": 0.208, "formation_energy_eV_per_atom": -0.737, "structure_is_by_analogy": true}, {"formula": "BiCrS2", "space_group": "R-3m", "share_of_atoms": 0.167, "formation_energy_eV_per_atom": -0.757, "structure_is_from": "OQMD"}], "energy_above_that_mixture_meV_per_atom": 55}, "structure": {"cell": {"a": 12.795, "b": 3.982, "c": 11.932, "beta": 104.35}, "sites": [["Bi", "4i", 0.1202, 0, 0.4232], ["Bi", "4i", 0.3169, 0, 0.1583], ["Cr", "2a", 0, 0, 0], ["S", "2d", 0, 0.5, 0.5], ["S", "4i", 0.0323, 0, 0.8092], ["S", "4i", 0.2537, 0, 0.6394], ["S", "4i", 0.3548, 0, 0.9523]], "relaxed_in": "r²SCAN", "before_relaxation": {"source": "a guess, made by putting other elements into another crystal's structure, and relaxing or resizing it with learned potentials", "space_group": "C2/m", "cell": {"a": 12.786, "b": 3.968, "c": 11.899, "beta": 104.25}, "sites": [["Bi", "4i", 0.1204, 0, 0.4232], ["Bi", "4i", 0.3168, 0, 0.1585], ["Cr", "2a", 0, 0, 0], ["S", "2d", 0, 0.5, 0.5], ["S", "4i", 0.0322, 0, 0.8094], ["S", "4i", 0.253, 0, 0.6397], ["S", "4i", 0.3558, 0, 0.9513]]}}, "notes_on_the_results": {"notes": ["The states at the Fermi level are averaged over about 0.1 eV. Its bands overlap so little that this average may be what gives it most of them, so they and the Sommerfeld coefficient are only rough.", "Through its 6 S, Bi1 shares edges with 6 Bi, and corners with 8 Bi (Bi–S–Bi 114 to 180°) and 1 Cr. Through its 7 S, Bi2 shares faces with 2 Bi, edges with 3 Bi and 3 Cr, and corners with 6 Bi and 2 Cr. Through its 6 S, Cr shares edges with 6 Bi and 2 Cr, and corners with 6 Bi.", "The formation energy is relative to rhombohedral Bi, antiferromagnetic bcc Cr and orthorhombic S₈.", "The relaxed crystal is itself among the listed phases, one built by analogy with a form of Bi₄MnS₇.", "The magnetic order is undecided, since the lowest states are too close to rank with confidence.", "It has no gap, as the valence and conduction bands overlap, by at least 0.03 eV.", "With spin–orbit coupling it has no gap, as the valence and conduction bands, of both spins together, overlap by at least 0.47 eV. Without it there is none, as they overlap by at least 0.03 eV. The two overlaps come from different k-points, so a change in them needn't all be the coupling's.", "Its bands, in r²SCAN, touch or overlap only slightly, and that functional can close a real gap."]}, "run_times": {"relaxation_and_ground_state": ["The learned potential PET-OMat, first guess at the structure, which DFT may not use (12 atoms): 12 s on 4 vCPUs (AMD EPYC).", "r²SCAN single point (12 atoms, 36 k-points, spin-polarised): 17 s on 4 vCPUs (AMD EPYC).", "r²SCAN single point, 13 runs (spin-polarised): from 8 s (12 atoms, 144 k-points, light settings) to 64 s (48 atoms, 36 k-points, light settings) on 16 vCPUs (AMD EPYC), summing to 5.1 min.", "r²SCAN relaxation (12 atoms, 150 k-points, spin-polarised, 8 steps): 35 s on 16 vCPUs (AMD EPYC).", "r²SCAN single point with band energies, 4 runs (12 atoms, 432 k-points, spin-polarised): from 26 s (bands at 21 k-points) to 44 s (bands at 236 k-points) on 16 vCPUs (AMD EPYC), summing to 2.1 min.", "r²SCAN single point with density of states (12 atoms, 96 k-points, 768-point k-mesh for the density of states, spin-polarised): 30 s on 16 vCPUs (AMD EPYC).", "r²SCAN+SOC single point with density of states (12 atoms, 96 k-points, 768-point k-mesh for the density of states): 4.5 min on 16 vCPUs (AMD EPYC).", "r²SCAN+SOC single point with band energies (12 atoms, 96 k-points, bands at 16 k-points): 4.4 min on 16 vCPUs (Intel Xeon).", "Together these used 4.6 vCPU-hours."]}}